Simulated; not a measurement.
{"formula": "K2TlVSe4", "space_group": "I-42m", "property": "orbital make-up of the electronic states", "method": {"name": "r²SCAN+rVV10, with Löwdin's projections of the states", "program": "our DFT code", "known_error": "In our tests on 61 crystals, our DFT code and VASP agreed within 0.05 eV on a centre and 1 point on a share nine times in ten, but another choice of orbitals often changes a share by 10 to 60% of itself, and typically moves a centre by 0.1 eV, or by 0.3 for an early metal's d and 0.7 for a metal's p."}, "notes": ["Our DFT code projects the states on free atoms' orbitals, made orthogonal by Löwdin's method, and our own script averages over energy, so counts and shares are approximate.", "A shell's centre is the mean energy of the middle 80% of its filled states, over all its element's atoms, and its marks are the means around their 10% and 90% points. Its count includes its share of the bonds, so a formally empty shell has one too.", "Energies are from the valence-band top, and states are counted down to −17 eV. A shell may have gaps between its marks, so its centre is a mean and needn't be a level. Weight in a distant band can pull a mark far out, and the centre too.", "The shares of the highest filled and the lowest empty state are means over any states that are degenerate with them. Those within 0.3 eV can differ, since a flatter band nearby can outweigh that state.", "The rest of the states lies in shells that aren't named, such as most elements' outer s, or in no orbital, as between the atoms. Most metals' empty p shells aren't projected on, so their neighbours' counts and shares take in part of that weight.", "These states are calculated without spin–orbit coupling, which would split Se 4p and Tl 6p.", "The remaining notes are on the crystal's structure and ground state.", "The gap in r²SCAN+rVV10 is typically 20 to 30% too narrow, by our tests."], "values": {"filled_shells": {"K 3p": {"electrons_per_atom": 6.0, "centre_eV": -13.28, "lower_mark_eV": -13.4, "upper_mark_eV": -13.0}, "Tl 6s": {"electrons_per_atom": 1.8, "centre_eV": -4.07, "lower_mark_eV": -5.3, "upper_mark_eV": -0.3}, "Tl 6p": {"electrons_per_atom": 1.1, "centre_eV": null, "lower_mark_eV": null, "upper_mark_eV": -0.7}, "V 3d": {"electrons_per_atom": 3.7, "centre_eV": -1.75, "lower_mark_eV": -4.1, "upper_mark_eV": -0.5}, "Se 4p": {"electrons_per_atom": 4.7, "centre_eV": -1.54, "lower_mark_eV": -2.9, "upper_mark_eV": -0.4}}, "shares_within_0.3_eV_of_the_valence_band_top_percent": {"Se 4p": 78, "Tl 6s": 10, "V 3d": 8, "Tl 6p": 1, "the rest": 3}, "shares_within_0.3_eV_of_the_conduction_band_bottom_percent": {"V 3d": 72, "Se 4p": 18, "Tl 6p": 2, "the rest": 7}, "shares_of_the_highest_filled_state_percent": {"Se 4p": 99, "the rest": 1}, "shares_of_the_lowest_empty_state_percent": {"V 3d": 77, "Se 4p": 10, "the rest": 13}}, "structure": {"cell": {"a": 7.832, "c": 7.693}, "sites": [["K", "4c", 0, 0.5, 0], ["Tl", "2a", 0, 0, 0], ["V", "2b", 0, 0, 0.5], ["Se", "8i", 0.1646, 0.1646, 0.3201]], "relaxed_in": "r²SCAN+rVV10", "starting_structure": "a calculated one from the Open Quantum Materials Database"}, "ground_state": {"method": "r²SCAN+rVV10", "program": "our DFT code", "energy_above_hull_meV_per_atom": 19, "magnetic_order": "none"}, "notes_on_the_results": {"notes": ["Part of Tl 6p lies far down, among the s bands, which pull its lower mark down to −12.0 eV, and can pull its centre too, which comes out at −3.61 eV, so neither is given as a value.", "The highest energy at which K 3p holds most of the states is −13.15 eV, and the next band begins 0.75 eV above that."]}, "run_times": {"this_property": ["Our DFT code, r²SCAN+rVV10 single point with density of states (8 atoms, 5×5×5 k-mesh, 10×10×10 k-mesh for the density of states): 27 s on 16 vCPUs (Intel Xeon)."]}}